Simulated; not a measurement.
{"material": "amorphous Hf₀.₆Ti₀.₄O₂ on monolayer MoSe₂", "family": "amorphous insulators on monolayer channels", "design": {"channel": "MoSe2", "host": "Hf", "guest": "Ti", "share": 0.4, "nitrogen": 0}, "what": "one periodic stack of amorphous Hf₀.₆Ti₀.₄O₂ and monolayer MoSe₂, with two interfaces", "formula": "Hf24Mo12Ti16H8O84Se24", "method": "A stack is periodic, with one perfect trigonal prismatic sheet of 12 formula units between the two faces of a film of the insulator. The film was melted and quenched alone by the learned potential PET-MAD, with every mass set to 25 u, and four hydrogens on each face, which extra anions balance (two H₂O in an oxide). Restraints kept it within 21 Å, the anions apart, and each hydrogen on an anion near its face. That potential, with D3's dispersion, laid the sheet on the film and set the stack's height. Then r²SCAN+rVV10 relaxed its atoms for up to about eight steps at Γ, and r²SCAN at one other k-point lined up the sheet and the film's middle by the potentials at their atoms. The insulator's edges are medians over 6 cells of the glass alone, which PET-MAD quenched and r²SCAN relaxed. They are from PBE0 with 1/ε∞ of exact exchange, in one snapshot of PET-MAD's zero-point and 300 K vibrations. The sheet is cut from the 2H crystal, as r²SCAN+rVV10 relaxes that. Its edges are the free sheet's in HSE06, each moved as spin–orbit coupling moves r²SCAN's. The code is our DFT code, but for the crystal, the spin–orbit shifts and the glass's ε∞, which are VASP's.", "check_against_measurements": {"summary": "This method failed its check, against 20 barriers for holes by photoemission on MoS₂ and WS₂ of one or more layers. A change of insulator was 1.31 eV off (root mean square), where 0.5 was allowed and predicting no change gives 1.28. The values were 1.0 eV off, and the worst, one each of TiO₂ and ZnO, 2.5 eV. Three changes of channel on silica were 0.95 eV off, against 0.57. Six conduction edges by internal photoemission were from 0.4 eV too low to 1.4 eV too high. These figures are from before hydrogen was tethered to the anions in the melt. The channel's gap, which the barrier for electrons subtracts, is unchecked, as are the density, the permittivity and the bonds.", "properties": {}}, "caveats": ["The barriers rest on the dipoles of the film's faces, which the potential and the assumed amount of hydrogen set, and the standard errors leave that out. The potential feels no long-range field, and nothing keeps a film unpolarised. So a stack's barriers are for the film's middle, between faces whose own can differ by 2 eV. An insulator that is grown on a sheet may meet it quite differently, and its screening of the sheet's gap isn't included.", "A stack has a gap if r²SCAN gives it over 0.3 eV at its one k-point. The others are averaged in, and the mean is unsound if they are the majority.", "By our own rule, a cell is partly crystallised if its cations' strongest Bragg peak is over half a perfect crystal's. Glassy ones have 0.15 to 0.4 of it, and some lie between.", "The hybrid's gaps of these glasses can miss those of real films by about 2 eV either way. Silica's is 9.9 eV against a measured 8.9 (Afanas'ev and Stesmans, 2000).", "The quick quench leaves defects in some films, such as molecules of water, or silicon with under four anions."], "this_stack": {"electron_barrier_ev": 0.901, "hole_barrier_ev": 2.632, "r2scan_gap_at_one_k_point_ev": 1.786}, "mean_of_all_stacks": {"electron_barrier_ev": 0.868, "hole_barrier_ev": 2.665, "percent_with_a_gap": 100.0}, "partly_crystallised": false, "strongest_bragg_peak_of_the_cations": 0.466, "closest_pair_across_without_hydrogen": {"atoms": "Se–O", "angstrom": 3.21}, "hydrogens_on_no_anion": 0, "oxygens_with_two_or_more_hydrogens": 1, "quench_ps": 14.1, "structure_from_learned_potential": {"lattice_angstrom": [[11.46, 0.0, 0.0], [-5.73, 9.924, 0.0], [0.0, 0.0, 25.19]], "sites_fractional": [["Mo", 0.1782, 0.6618, 0.065], ["Se", 0.846, 0.3297, 0.9987], ["Se", 0.8445, 0.3288, 0.1302], ["Mo", 0.3443, 0.9948, 0.0653], ["Se", 0.0117, 0.662, 0.9994], ["Se", 0.0112, 0.6614, 0.1304], ["Mo", 0.1758, 0.1603, 0.0661], ["Se", 0.8449, 0.8276, 0.9987], ["Se", 0.8445, 0.8294, 0.1306], ["Mo", 0.3439, 0.4953, 0.0658], ["Se", 0.013, 0.1629, 0.9989], ["Se", 0.0096, 0.1617, 0.131], ["Mo", 0.5107, 0.8292, 0.0646], ["Se", 0.1785, 0.4952, 0.9994], ["Se", 0.177, 0.4952, 0.131], ["Mo", 0.5118, 0.3286, 0.0658], ["Se", 0.1772, 0.9951, 0.9998], ["Se", 0.1772, 0.9938, 0.1312], ["Mo", 0.6787, 0.6625, 0.0651], ["Se", 0.3425, 0.3251, 0.0018], ["Se", 0.3442, 0.3284, 0.1314], ["Mo", 0.8469, 0.9954, 0.064], ["Se", 0.5113, 0.6627, 0.0001], ["Se", 0.5116, 0.6638, 0.1308], ["Mo", 0.6789, 0.1637, 0.064], ["Se", 0.3441, 0.829, 0.999], ["Se", 0.3448, 0.8286, 0.1308], ["Mo", 0.8448, 0.4953, 0.0647], ["Se", 0.5104, 0.1624, 0.9992], ["Se", 0.5123, 0.1614, 0.1308], ["Mo", 0.0105, 0.8281, 0.0651], ["Se", 0.6769, 0.4947, 0.9993], ["Se", 0.6789, 0.4961, 0.1308], ["Mo", 0.0116, 0.3286, 0.0649], ["Se", 0.6784, 0.9959, 0.9985], ["Se", 0.681, 0.9973, 0.1279], ["Hf", 0.3779, 0.4726, 0.4643], ["O", 0.0084, 0.7669, 0.4799], ["O", 0.175, 0.1669, 0.569], ["O", 0.131, 0.8019, 0.8214], ["Hf", 0.6491, 0.5358, 0.7552], ["O", 0.5673, 0.4632, 0.5782], ["Ti", 0.9813, 0.6739, 0.7875], ["O", 0.9175, 0.957, 0.5255], ["O", 0.3728, 0.9259, 0.6141], ["Hf", 0.3692, 0.3302, 0.5923], ["O", 0.4341, 0.9268, 0.3426], ["Ti", 0.5002, 0.7623, 0.7731], ["O", 0.8138, 0.6696, 0.8016], ["O", 0.9405, 0.3125, 0.3953], ["O", 0.2157, 0.8231, 0.4106], ["Ti", 0.6597, 0.6501, 0.5137], ["O", 0.3966, 0.7221, 0.7068], ["O", 0.0167, 0.5355, 0.7779], ["O", 0.0192, 0.3828, 0.5495], ["O", 0.5432, 0.9416, 0.2394], ["Hf", 0.9491, 0.2367, 0.322], ["Ti", 0.9473, 0.9119, 0.461], ["O", 0.6814, 0.8378, 0.7844], ["O", 0.5236, 0.1184, 0.6762], ["O", 0.2786, 0.4224, 0.5591], ["O", 0.3742, 0.3014, 0.4069], ["O", 0.7444, 0.6865, 0.6956], ["O", 0.0035, 0.5384, 0.4499], ["O", 0.3724, 0.0706, 0.4778], ["Hf", 0.7386, 0.1986, 0.4171], ["Hf", 0.1661, 0.7056, 0.479], ["Hf", 0.3391, 0.4649, 0.8163], ["O", 0.622, 0.2292, 0.7868], ["O", 0.5279, 0.4263, 0.8202], ["O", 0.317, 0.3469, 0.6703], ["O", 0.4895, 0.5763, 0.7492], ["O", 0.7704, 0.7252, 0.4491], ["O", 0.3736, 0.8179, 0.4794], ["O", 0.6677, 0.8469, 0.4989], ["O", 0.5427, 0.3476, 0.7259], ["O", 0.8368, 0.0631, 0.2777], ["O", 0.4876, 0.6191, 0.5237], ["O", 0.3281, 0.6914, 0.5834], ["Hf", 0.06, 0.4541, 0.7143], ["O", 0.4124, 0.4691, 0.8973], ["Ti", 0.444, 0.2508, 0.7921], ["O", 0.2673, 0.8709, 0.7099], ["O", 0.2028, 0.5159, 0.651], ["Ti", 0.9178, 0.6537, 0.6714], ["O", 0.0096, 0.3834, 0.2721], ["Ti", 0.3637, 0.5258, 0.6888], ["O", 0.1017, 0.6788, 0.5561], ["O", 0.7475, 0.7258, 0.5783], ["O", 0.7947, 0.9245, 0.6849], ["Hf", 0.611, 0.9706, 0.3122], ["O", 0.2169, 0.5526, 0.4906], ["O", 0.5058, 0.6132, 0.6437], ["O", 0.3865, 0.102, 0.8348], ["O", 0.1783, 0.4127, 0.8595], ["Hf", 0.52, 0.2871, 0.4571], ["Hf", 0.6564, 0.815, 0.4127], ["O", 0.9806, 0.8104, 0.6251], ["O", 0.7331, 0.3836, 0.4294], ["O", 0.1643, 0.02, 0.3628], ["O", 0.6293, 0.8689, 0.6], ["O", 0.0716, 0.6279, 0.6759], ["Hf", 0.3237, 0.0387, 0.664], ["Hf", 0.8496, 0.8542, 0.7487], ["O", 0.9252, 0.0762, 0.6049], ["Ti", 0.6392, 0.081, 0.7947], ["O", 0.5446, 0.1596, 0.4075], ["Hf", 0.5614, 0.1243, 0.5896], ["O", 0.5735, 0.4881, 0.4679], ["Ti", 0.9705, 0.7219, 0.5586], ["O", 0.2297, 0.4646, 0.7497], ["O", 0.1296, 0.0683, 0.4588], ["O", 0.7199, 0.1035, 0.732], ["O", 0.0384, 0.2458, 0.7014], ["O", 0.9441, 0.7114, 0.3746], ["O", 0.4697, 0.9193, 0.7894], ["O", 0.7383, 0.0933, 0.8525], ["O", 0.1068, 0.2216, 0.3436], ["O", 0.6738, 0.3211, 0.6262], ["O", 0.3938, 0.1631, 0.5969], ["Hf", 0.685, 0.2875, 0.7061], ["O", 0.166, 0.8024, 0.295], ["Hf", 0.7827, 0.0367, 0.543], ["O", 0.1325, 0.9352, 0.5528], ["Ti", 0.1857, 0.504, 0.5696], ["Hf", 0.0344, 0.3713, 0.4684], ["Ti", 0.194, 0.184, 0.3942], ["O", 0.1769, 0.3299, 0.4442], ["O", 0.3728, 0.2874, 0.5091], ["O", 0.8686, 0.9644, 0.4152], ["Hf", 0.2986, 0.9402, 0.7874], ["O", 0.9932, 0.7811, 0.7314], ["Hf", 0.1627, 0.1792, 0.7262], ["O", 0.8758, 0.3262, 0.6876], ["Hf", 0.851, 0.1279, 0.6702], ["Hf", 0.426, 0.959, 0.419], ["O", 0.6448, 0.8288, 0.336], ["Ti", 0.246, 0.0915, 0.5141], ["Hf", 0.4884, 0.8026, 0.5376], ["O", 0.3131, 0.1011, 0.7408], ["O", 0.414, 0.6697, 0.828], ["O", 0.0097, 0.0288, 0.7633], ["O", 0.6193, 0.9792, 0.418], ["Ti", 0.7029, 0.4316, 0.5705], ["O", 0.7419, 0.1636, 0.3388], ["Ti", 0.1148, 0.8424, 0.3571], ["O", 0.585, 0.0122, 0.5324], ["O", 0.8028, 0.5764, 0.5181], ["O", 0.867, 0.5646, 0.6076], ["O", 0.2866, 0.2748, 0.7888], ["Hf", 0.8525, 0.5874, 0.4373], ["O", 0.1499, 0.0603, 0.6618], ["O", 0.6194, 0.274, 0.5273], ["O", 0.4786, 0.6375, 0.4203], ["Ti", 0.6768, 0.7604, 0.6365], ["O", 0.8445, 0.1842, 0.4846], ["O", 0.8008, 0.5059, 0.719], ["O", 0.7444, 0.1372, 0.6076], ["Hf", 0.2768, 0.7424, 0.6542], ["Ti", 0.0461, 0.0105, 0.5971], ["H", 0.0504, 0.4794, 0.275], ["H", 0.2632, 0.8445, 0.291], ["H", 0.6018, 0.9516, 0.2103], ["H", 0.8672, 0.0014, 0.2684], ["H", 0.7767, 0.0361, 0.8576], ["H", 0.3819, 0.5045, 0.9255], ["H", 0.109, 0.4317, 0.8487], ["H", 0.5054, 0.4945, 0.9029]]}, "structure_after_r2scan": {"lattice_angstrom": [[11.46, 0.0, 0.0], [-5.73, 9.924, 0.0], [0.0, 0.0, 25.19]], "sites_fractional": [["Mo", 0.2349, 0.636, 0.0561], ["Se", 0.9016, 0.3028, 0.9897], ["Se", 0.9011, 0.3026, 0.122], ["Mo", 0.4015, 0.9694, 0.0561], ["Se", 0.0684, 0.636, 0.9899], ["Se", 0.068, 0.6356, 0.122], ["Mo", 0.2344, 0.1353, 0.0563], ["Se", 0.902, 0.8027, 0.99], ["Se", 0.9018, 0.8026, 0.1221], ["Mo", 0.401, 0.4684, 0.0564], ["Se", 0.0684, 0.1358, 0.99], ["Se", 0.0677, 0.1358, 0.1221], ["Mo", 0.5674, 0.8031, 0.0561], ["Se", 0.2346, 0.4692, 0.9905], ["Se", 0.2342, 0.4688, 0.1222], ["Mo", 0.5682, 0.3024, 0.0562], ["Se", 0.2348, 0.9693, 0.9901], ["Se", 0.2349, 0.9688, 0.1223], ["Mo", 0.7355, 0.6361, 0.0561], ["Se", 0.401, 0.3011, 0.9907], ["Se", 0.4013, 0.302, 0.1224], ["Mo", 0.9018, 0.9691, 0.056], ["Se", 0.5685, 0.6368, 0.991], ["Se", 0.5682, 0.6363, 0.122], ["Mo", 0.7347, 0.1366, 0.0557], ["Se", 0.401, 0.8028, 0.9899], ["Se", 0.4009, 0.8026, 0.1222], ["Mo", 0.9015, 0.4692, 0.0559], ["Se", 0.5678, 0.1361, 0.9897], ["Se", 0.5683, 0.1361, 0.1221], ["Mo", 0.0683, 0.8026, 0.0561], ["Se", 0.7344, 0.469, 0.99], ["Se", 0.7352, 0.4694, 0.122], ["Mo", 0.0677, 0.3023, 0.056], ["Se", 0.7348, 0.9695, 0.99], ["Se", 0.7351, 0.9699, 0.1215], ["Hf", 0.3607, 0.4827, 0.4694], ["O", 0.9928, 0.7769, 0.4811], ["O", 0.1595, 0.1741, 0.5733], ["O", 0.1186, 0.8125, 0.8231], ["Hf", 0.6338, 0.5435, 0.7598], ["O", 0.5502, 0.4692, 0.5819], ["Ti", 0.9681, 0.6847, 0.7896], ["O", 0.8985, 0.9625, 0.5271], ["O", 0.3552, 0.9312, 0.6173], ["Hf", 0.3524, 0.3358, 0.5957], ["O", 0.4244, 0.9377, 0.3429], ["Ti", 0.4769, 0.7604, 0.7783], ["O", 0.8026, 0.6845, 0.8035], ["O", 0.9241, 0.3187, 0.399], ["O", 0.1998, 0.8295, 0.4118], ["Ti", 0.6438, 0.6614, 0.5149], ["O", 0.3794, 0.725, 0.7121], ["O", 0.0008, 0.5459, 0.7785], ["O", 0.0049, 0.3921, 0.5532], ["O", 0.5529, 0.9612, 0.2367], ["Hf", 0.9345, 0.2483, 0.3252], ["Ti", 0.9342, 0.9232, 0.4628], ["O", 0.6581, 0.8341, 0.7858], ["O", 0.5079, 0.1264, 0.6777], ["O", 0.266, 0.4296, 0.5605], ["O", 0.3578, 0.3083, 0.4094], ["O", 0.7288, 0.6927, 0.6983], ["O", 0.9867, 0.5464, 0.4529], ["O", 0.3543, 0.0761, 0.4802], ["Hf", 0.7215, 0.2061, 0.4197], ["Hf", 0.1502, 0.7144, 0.4812], ["Hf", 0.279, 0.4639, 0.823], ["O", 0.5985, 0.2201, 0.7838], ["O", 0.5521, 0.4232, 0.8261], ["O", 0.3015, 0.3534, 0.6737], ["O", 0.4649, 0.5723, 0.7569], ["O", 0.7538, 0.7335, 0.4505], ["O", 0.3568, 0.8257, 0.4816], ["O", 0.6493, 0.8536, 0.5015], ["O", 0.5253, 0.3581, 0.728], ["O", 0.8274, 0.071, 0.2834], ["O", 0.4714, 0.6281, 0.5284], ["O", 0.3075, 0.6985, 0.5857], ["Hf", 0.0388, 0.4605, 0.715], ["O", 0.4085, 0.464, 0.8859], ["Ti", 0.4342, 0.2569, 0.7965], ["O", 0.2545, 0.8778, 0.7136], ["O", 0.1893, 0.5233, 0.6541], ["Ti", 0.8989, 0.6631, 0.6738], ["O", 0.9923, 0.3933, 0.2758], ["Ti", 0.3511, 0.531, 0.6942], ["O", 0.0816, 0.6885, 0.5576], ["O", 0.7302, 0.7335, 0.5803], ["O", 0.7858, 0.9303, 0.6859], ["Hf", 0.6019, 0.9812, 0.3115], ["O", 0.2007, 0.5607, 0.4937], ["O", 0.4905, 0.62, 0.6494], ["O", 0.3712, 0.109, 0.839], ["O", 0.1127, 0.3891, 0.8617], ["Hf", 0.502, 0.2948, 0.4591], ["Hf", 0.6405, 0.8248, 0.4151], ["O", 0.9617, 0.8197, 0.6281], ["O", 0.7148, 0.3918, 0.4317], ["O", 0.1422, 0.0257, 0.3687], ["O", 0.6093, 0.8732, 0.6038], ["O", 0.055, 0.635, 0.6766], ["Hf", 0.3075, 0.0446, 0.6676], ["Hf", 0.8355, 0.8622, 0.7518], ["O", 0.908, 0.0833, 0.6062], ["Ti", 0.6282, 0.0805, 0.7964], ["O", 0.5271, 0.1665, 0.41], ["Hf", 0.5451, 0.1322, 0.592], ["O", 0.5549, 0.496, 0.4718], ["Ti", 0.9534, 0.7331, 0.5602], ["O", 0.2019, 0.4662, 0.7517], ["O", 0.114, 0.0812, 0.4636], ["O", 0.7053, 0.0899, 0.7353], ["O", 0.0232, 0.2499, 0.7022], ["O", 0.9269, 0.7165, 0.376], ["O", 0.454, 0.9207, 0.7941], ["O", 0.7327, 0.1145, 0.8546], ["O", 0.0921, 0.2331, 0.3475], ["O", 0.66, 0.3291, 0.6272], ["O", 0.3755, 0.1676, 0.5994], ["Hf", 0.6649, 0.2994, 0.707], ["O", 0.1582, 0.8206, 0.2981], ["Hf", 0.7657, 0.0447, 0.5452], ["O", 0.1119, 0.9418, 0.5557], ["Ti", 0.1721, 0.5099, 0.5736], ["Hf", 0.0175, 0.3803, 0.4717], ["Ti", 0.1771, 0.1946, 0.3984], ["O", 0.1608, 0.3385, 0.448], ["O", 0.3565, 0.2935, 0.5125], ["O", 0.853, 0.9743, 0.4175], ["Hf", 0.288, 0.949, 0.791], ["O", 0.9793, 0.7913, 0.7328], ["Hf", 0.1507, 0.1888, 0.7307], ["O", 0.8531, 0.326, 0.6929], ["Hf", 0.8353, 0.1334, 0.6724], ["Hf", 0.4107, 0.9659, 0.4196], ["O", 0.6284, 0.8372, 0.3386], ["Ti", 0.2318, 0.0995, 0.5177], ["Hf", 0.4703, 0.8103, 0.5405], ["O", 0.2984, 0.1092, 0.7444], ["O", 0.374, 0.666, 0.832], ["O", 0.9955, 0.0381, 0.7673], ["O", 0.6035, 0.9882, 0.4219], ["Ti", 0.6859, 0.4401, 0.5715], ["O", 0.7262, 0.1721, 0.3416], ["Ti", 0.0968, 0.8502, 0.3596], ["O", 0.5675, 0.0184, 0.5351], ["O", 0.7866, 0.5862, 0.5197], ["O", 0.8478, 0.5751, 0.6098], ["O", 0.2828, 0.2953, 0.7935], ["Hf", 0.8364, 0.5954, 0.439], ["O", 0.1345, 0.0689, 0.666], ["O", 0.602, 0.2812, 0.5292], ["O", 0.4634, 0.6476, 0.4252], ["Ti", 0.6634, 0.7691, 0.6394], ["O", 0.8283, 0.1934, 0.4881], ["O", 0.7841, 0.514, 0.7223], ["O", 0.7267, 0.1423, 0.6101], ["Hf", 0.262, 0.7483, 0.6583], ["Ti", 0.0295, 0.0183, 0.6013], ["H", 0.0402, 0.4885, 0.27], ["H", 0.2564, 0.8616, 0.2978], ["H", 0.6115, 0.9682, 0.2081], ["H", 0.8591, 0.0107, 0.2736], ["H", 0.8081, 0.1044, 0.8647], ["H", 0.4483, 0.5334, 0.9129], ["H", 0.0345, 0.3977, 0.8671], ["H", 0.4827, 0.4514, 0.868]]}, "definitions": "The barrier for holes is the channel's valence edge less the insulator's, and that for electrons is the insulator's conduction edge less the channel's. By our own rule, the glass's valence edge passes over one filled level for every 20 anions, which in oxides usually puts it 0.2 to 0.7 eV under the highest, and with nitrogen can put it further. Its conduction edge passes over up to as many empty levels that are spread over fewer than ten atoms.", "run_times": ["r²SCAN and HSE06 on the channel in our DFT code, 2 runs (3 to 12 atoms): 10 to 58 s each on 16 vCPUs (AMD EPYC).", "melt, quench and vibrations of the glass with PET-MAD, 6 runs (105 atoms): 1,919 to 3,175 s each on 4 vCPUs (AMD EPYC).", "r²SCAN relaxation of the glass in our DFT code, 6 runs (105 atoms): 136 to 359 s each on 16 vCPUs (AMD EPYC).", "levels of the glass in our DFT code, once with HSE06 and twice with dielectric-dependent PBE0, 6 runs (105 atoms): 445 to 846 s each on 16 vCPUs (AMD EPYC, Intel Xeon).", "melt and quench of the film with PET-MAD, 16 runs (132 atoms): 1,866 to 3,560 s each on 4 vCPUs (AMD EPYC).", "relaxation of the sheet on the film with PET-MAD and D3, 16 runs (168 atoms): 516 to 724 s each on 4 vCPUs (AMD EPYC).", "r²SCAN+rVV10 relaxation of the stack in our DFT code, 16 runs (168 atoms): 108 to 250 s each on 16 vCPUs (AMD EPYC, Intel Xeon)."]}